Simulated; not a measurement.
{"formula": "K3DyOs2O9", "space_group": "P-3m1", "property": "band gap", "method": {"name": "HSE06, without phonons or spin–orbit coupling", "program": "our DFT code", "known_error": "In our tests HSE06 left no gap in two magnets that are measured to have one of about 1 eV or more."}, "notes": ["The calculation keeps the crystal's symmetry, so it could miss a gap that needs orbitals or charges to order, or atoms to pair.", "Spin–orbit coupling, which is left out, can open a gap in a partly filled 4d or 5d shell.", "An atomic sphere holds only a third to three quarters of a 4d or 5d ion's spin.", "The remaining notes are on the crystal's structure and ground state.", "Dy is calculated as trivalent, with its 4f electrons held in the core, so their moment and levels are left out. Its PAW file is pslibrary's, regenerated with an added f projector that was set by agreement with VASP.", "Without a U, r²SCAN can turn an insulating oxide or halide with moments into a metal.", "The ground state's values with spin–orbit coupling are our DFT code's without it, plus the changes that VASP finds in r²SCAN, since our DFT code can't add it with our PAW files that hold 4f electrons in the core.", "r²SCAN can give a metal moments that are too large, or that the real one lacks, and can choose the wrong order."], "caution": "Some of these results are doubtful; see the notes after them.", "values": {"band_gap_eV": 0.0, "sizes_of_the_largest_moments_within_atomic_spheres_μB": {"Os": 0.69}}, "structure": {"cell": {"a": 5.669, "c": 7.033}, "sites": [["K", "1a", 0, 0, 0], ["K", "2d", "1/3", "2/3", 0.3355], ["Dy", "1b", 0, 0, 0.5], ["Os", "2d", "1/3", "2/3", 0.8467], ["O", "3e", 0.5, 0, 0], ["O", "6i", 0.1789, 0.8211, 0.6918]], "relaxed_in": "r²SCAN", "starting_structure": "a calculated one from the Alexandria database"}, "ground_state": {"method": "r²SCAN", "program": "our DFT code", "energy_above_hull_meV_per_atom": 0, "band_gap_eV": 0.0, "band_gap_with_spin_orbit_eV": 0.0, "magnetic_order_without_4f_moments": "antiferromagnetic", "kind_of_order_is_decided_in_this_method": false}, "notes_on_the_results": {"notes": ["HSE06's state is the lower of two that were found with the d or f orbitals filled differently, by 4 meV per atom.", "The remaining notes are on the crystal's structure and ground state.", "The magnetic order is undecided, since the lowest states are too close to rank with confidence."]}, "run_times": {"this_property": ["Our DFT code, HSE06 single point with band energies, 2 runs (30 atoms, 50 k-points, bands at 8 k-points, spin-polarised): 8.1 to 21 min each on 32 vCPUs (AMD EPYC).", "Our DFT code, PBEsol+U single point, 4 runs (30 atoms, 9 k-points, spin-polarised): 20 to 33 s each on 4 vCPUs (Intel Xeon), summing to 1.8 min.", "Our DFT code, PBEsol+U search for the lowest filling of the orbitals (30 atoms, 9 k-points, spin-polarised, light settings): 4.9 min on 4 vCPUs (Intel Xeon).", "Together these used 16 vCPU-hours."]}}